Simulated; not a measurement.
{"formula": "Zr4Ta2Ge3C3", "space_group": "C2/c", "property": "relaxed structure and formation energy", "method": {"name": "r²SCAN", "program": "dft", "known_error": "On alloys and other crystals with few anions or none in our tests, it missed measured formation enthalpies by 0.05 eV per atom and volumes by 1.5% on average. Its competing phases and elements may have used any of our builds. Put on one zero, their energies agreed within 0.13 meV per atom in nine of ten, but about one magnetic run in fifty ended in another state."}, "notes": ["A learned potential took the relaxation's first steps, and DFT finished it. No distortion of lower symmetry was looked for, except any that an order of spins or orbitals brings, so the crystal may be unstable against one.", "The values with spin–orbit coupling rest on a further run, with no atom moved. All the others leave it out.", "The hull is built from a list of measured and predicted phases of these elements, in the same method. Most of those were relaxed by a learned potential and then loosely by DFT, which in a few left the potential's cell as it was.", "In our tests the cohesive energies of 22 transition metals missed by 0.4 eV per atom on average, and a compound carries its elements' errors in proportion.", "The states at the Fermi level are averaged over about 0.1 eV.", "A label such as Zr1 counts that element's sites, in the structure's order.", "The formation energy is relative to ω-Zr (lower in r²SCAN than its usual form), bcc Ta, diamond Ge and graphite.", "Our list of phases has no other structure of this formula, so none was compared."], "values": {"formation_energy_eV_per_atom": -0.809, "energy_above_hull_meV_per_atom": 45, "cohesive_energy_eV_per_atom": 6.9, "band_gap_eV": 0.0, "states_at_fermi_level_per_eV_per_atom": 0.39, "unenhanced_sommerfeld_coefficient_mJ_per_K2_per_mol_of_atoms": 0.92, "density_g_per_cm3": 8.69, "volume_Å3_per_atom": 15.61, "magnetic_order": "none", "formation_energy_with_spin_orbit_eV_per_atom": -0.809, "band_gap_with_spin_orbit_eV": 0.0, "states_at_fermi_level_with_spin_orbit_per_eV_per_atom": 0.39, "dimensions_of_bonding": 3, "is_polar": false, "nearest_neighbours_Å": {"Ta–C": 2.18, "Zr–C": 2.31, "Ta–Ge": 2.77}, "neighbours": {"Zr1 and Zr2": "3 C at 2.31 to 2.32 Å, 3 Ge at 2.86 to 2.89 Å, 4 Ta at 3.09 to 3.33 Å and 5 Zr at 3.22 to 3.32 Å", "Ta": "3 C (2 at 2.18 and 1 at 2.19 Å), 3 Ge (2 at 2.77 and 1 at 2.78 Å), 1 Ta at 2.98 Å and 8 Zr (2 at 3.09, 4 at 3.26 and 2 at 3.33 Å)", "Ge1 and Ge2": "2 Ta at 2.77 to 2.78 Å, 2 Ge at 2.85 to 2.86 Å and 4 Zr at 2.86 to 2.89 Å", "C1": "2 Ta at 2.18 Å and 4 Zr at 2.31 Å [CTa₂Zr₄ octahedron]", "C2": "2 Ta at 2.18 and 2.19 Å and 4 Zr (3 at 2.31 and 1 at 2.32 Å) [CTa₂Zr₄ octahedron, angles 86 to 95°]"}, "lowest_mixture_of_other_formulas": [{"formula": "ZrGe", "space_group": "Pnma", "share_of_atoms": 0.452, "formation_energy_eV_per_atom": -0.875, "structure_is_from": "the Materials Project"}, {"formula": "ZrTaC2", "space_group": "R-3m", "share_of_atoms": 0.381, "formation_energy_eV_per_atom": -0.897, "structure_is_from": "the Materials Project"}, {"formula": "Ta6C5", "space_group": "P3_112", "share_of_atoms": 0.131, "formation_energy_eV_per_atom": -0.718, "structure_is_by_analogy": true}, {"formula": "ZrGe2", "space_group": "Cmcm", "share_of_atoms": 0.036, "formation_energy_eV_per_atom": -0.625, "structure_is_from": "the Materials Project"}], "energy_above_that_mixture_meV_per_atom": 45}, "structure": {"cell": {"a": 9.829, "b": 5.676, "c": 13.833, "beta": 103.85}, "sites": [["Zr", "8f", 0.1165, 0.079, 0.098], ["Zr", "8f", 0.2147, 0.0855, 0.4021], ["Ta", "8f", 0.0577, 0.4141, 0.9162], ["Ge", "4e", 0, 0.8756, 0.25], ["Ge", "8f", 0.1447, 0.4397, 0.249], ["C", "4c", 0.25, 0.25, 0], ["C", "8f", 0.0812, 0.2557, 0.5]], "relaxed_in": "r²SCAN", "before_relaxation": {"source": "a calculated one from the Open Quantum Materials Database", "space_group": "C2/c", "cell": {"a": 9.828, "b": 5.68, "c": 13.975, "beta": 103.68}, "sites": [["Zr", "8f", 0.1162, 0.0789, 0.0974], ["Zr", "8f", 0.2152, 0.085, 0.4026], ["Ta", "8f", 0.0576, 0.4145, 0.9158], ["Ge", "4e", 0, 0.8772, 0.25], ["Ge", "8f", 0.1472, 0.4345, 0.2491], ["C", "4c", 0.25, 0.25, 0], ["C", "8f", 0.081, 0.2565, 0.5]]}}, "notes_on_the_results": {"notes": ["Through its 3 C, each Zr shares edges with 2 Zr and 1 Ta, and corners with 5 Zr (Zr–C–Zr 89 to 180°) and 4 Ta. Through its 3 C, Ta shares edges with 2 Zr and 1 Ta, and corners with 8 Zr and 1 Ta (Ta–C–Ta 180°). That count leaves out Ge.", "No lower state came from starting with parallel spins."]}, "run_times": {"relaxation_and_ground_state": ["The learned potential PET-MAD, first guess at the structure, which DFT may not use (24 atoms): 14 s on 4 vCPUs (AMD EPYC).", "r²SCAN single point, 5 runs (24 atoms): from 8 s (30 k-points, spin-polarised) to 24 s (240 k-points) on 16 vCPUs, summing to 74 s.", "r²SCAN relaxation, 2 runs (24 atoms): 28 s (120 k-points, 6 steps) and 34 s (240 k-points, 4 steps) on 16 vCPUs (AMD EPYC).", "r²SCAN single point with band energies (24 atoms, 144 k-points, bands at 164 k-points): 40 s on 16 vCPUs (AMD EPYC).", "r²SCAN single point with density of states (24 atoms, 50 k-points, 400-point k-mesh for the density of states): 26 s on 16 vCPUs (AMD EPYC).", "r²SCAN+SOC single point with density of states (24 atoms, 50 k-points, 400-point k-mesh for the density of states): 61 s on 16 vCPUs (AMD EPYC).", "Together these used 71 vCPU-minutes."]}}